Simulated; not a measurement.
{"formula": "CrMnNi4Sn2", "space_group": "R-3m", "property": "magnetic ground state among collinear orders", "method": {"name": "r²SCAN", "program": "dft", "known_error": "On metals of V to Ni other than oxides and halides in our tests, it told rightly whether a magnet has a net moment or is an antiferromagnet in 82 of 96, made strong magnets' net moments 14% too large on average, and gave moments to 13 of 22 that have no magnetic order. Its competing phases and elements may have used any of our builds. Put on one zero, their energies agreed within 0.13 meV per atom in nine of ten, but about one magnetic run in fifty ended in another state."}, "notes": ["The moments are spins alone, and a site's is that within a sphere whose radius is about 0.4 of its atom's shortest bond.", "A label such as Ni1 counts that element's sites, in the structure's order.", "The values with spin–orbit coupling rest on a further run, with no atom moved and the spins started along c. All the others leave it out.", "Moments that are too large can reverse the polarisation's sign, as they do in iron.", "r²SCAN puts the magnetic metals Cr, Fe and Co too low in energy beside many of their compounds, so one that has been made can seem unstable, most of all where that element is among its competing phases.", "In our tests r²SCAN made most magnetic metals' net moments too large, a few by over half. A weak moment can be several times too large, and even a large one may not be real."], "caution": "Some of these results are doubtful; see the notes after them.", "structure": {"cell": {"a": 4.257, "c": 20.892}, "sites": [["Cr", "3a", 0, 0, 0], ["Mn", "3b", 0, 0, 0.5], ["Ni", "6c", 0, 0, 0.1275], ["Ni", "6c", 0, 0, 0.3771], ["Sn", "6c", 0, 0, 0.252]], "relaxed_in": "r²SCAN", "starting_structure": "a calculated one from the Alexandria database"}, "values": {"magnetic_order": "ferromagnetic", "kind_of_order_is_decided_in_this_method": true, "net_moment_μB_per_formula_unit": 8.49, "magnetisation_T": 0.9, "site_moments_μB": {"Cr": 3.29, "Mn": 3.81, "Ni1": 0.37, "Ni2": 0.23}, "spin_polarisation_at_fermi_level_percent": -14, "with_spin_orbit": {"sizes_of_spin_moments_μB": {"Cr": 3.28, "Mn": 3.81, "Ni": {"from": 0.22, "to": 0.34}}, "net_spin_moment_μB_per_formula_unit": 8.37}, "without_it_on_the_same_k_points": {"sizes_of_spin_moments_μB": {"Cr": 3.28, "Mn": 3.81, "Ni": {"from": 0.22, "to": 0.34}}, "net_spin_moment_μB_per_formula_unit": 8.37}, "list_of_orders": [{"order": "parallel spins", "energy_meV_per_magnetic_atom": 0}, {"order": "spins opposed in 1/3 of the Cr–Cr pairs at 4.26 Å, 1/3 of the Mn–Mn pairs at 4.26 Å and 1/6 of the Cr–Mn pairs at 4.26 Å", "energy_meV_per_magnetic_atom": 43}, {"order": "spins opposed in 2/3 of the Cr–Cr pairs at 4.26 Å, 2/3 of the Mn–Mn pairs at 4.26 Å and 1/3 of the Cr–Mn pairs at 4.26 Å", "energy_meV_per_magnetic_atom": 44}, {"order": "Cr opposed to Mn (spins opposed in none of the Cr–Cr pairs at 4.26 Å, none of the Mn–Mn pairs at 4.26 Å and all of the Cr–Mn pairs at 4.26 Å)", "energy_meV_per_magnetic_atom": 58}]}, "ground_state": {"method": "r²SCAN", "program": "dft", "energy_above_hull_meV_per_atom": 47}, "notes_on_the_results": {"notes": ["By their coarse meshes of k-points, the list's energies can be several meV off.", "The polarisation is averaged over about 0.1 eV, and is negative since it favours the minority spin.", "This is the lowest state found from ten collinear starts. The list's distances and energies, per Cr or Mn atom, are from rougher runs with fewer k-points, on the structure relaxed from parallel spins. With the two compared states relaxed and with the full k-points, the best other state (spins opposed in 2/3 of the Cr–Cr pairs at 4.26 Å, 2/3 of Mn–Mn at 4.26 Å and 1/3 of Cr–Mn at 4.26 Å) lies 41 meV per Cr or Mn atom higher. The list leaves out further states, from +45 up."]}}